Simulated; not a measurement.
{"formula": "C4H14N2O10Te2V2", "space_group": "P2_1/c", "property": "Bader charges", "method": {"name": "r²SCAN+U+rVV10 (U = 1 eV on V), with Bader's analysis of the density", "program": "our DFT code", "known_error": "In our tests on over 100 crystals, our DFT code's and VASP's mean charges of an element differed by 0.01 e in the median, and by about 0.3 e at most, in perchlorates, where our DFT code's match a calculation with all the electrons."}, "notes": ["Sites are numbered by element in the order of the structure's list, and are given only where an element's atoms differ by 0.05 e or more.", "A Bader charge is not an oxidation state: in a salt it's usually smaller, and in an alloy it also counts how the atoms share the space.", "Our own script averages the atoms' charges, and gives any maximum of the density on a bond between two like atoms of a non-metal or metalloid to those atoms.", "The values leave out spin–orbit coupling.", "The remaining notes are on the crystal's structure and ground state.", "Another structure of this formula may hold other molecules, as an isomer does, and then isn't a form of the same compound.", "In our tests on oxides, the gap in r²SCAN with a U missed measured ones by 0.5 eV on average, and was about as often too wide as too narrow."], "caution": "The crystal's structure or ground state is in some doubt; see the notes after the results.", "structure": {"cell": {"a": 12.424, "b": 5.151, "c": 11.207, "beta": 114.63}, "sites": [["N", "4e", 0.181, 0.2418, 0.4823], ["H", "4e", 0.0032, 0.1358, 0.3726], ["H", "4e", 0.063, 0.1389, 0.7966], ["H", "4e", 0.063, 0.703, 0.4522], ["H", "4e", 0.0794, 0.0771, 0.1421], ["H", "4e", 0.182, 0.1407, 0.5629], ["H", "4e", 0.2227, 0.1325, 0.4362], ["H", "4e", 0.2311, 0.0925, 1.019], ["V", "4e", 0.3108, 0.6656, 0.2799], ["C", "4e", 0.0068, 0.5306, 0.437], ["C", "4e", 0.0579, 0.1912, 0.8882], ["O", "4e", 0.1878, 0.5017, 0.2098], ["O", "4e", 0.2925, 0.5689, 0.8523], ["O", "4e", 0.3134, 0.6828, 0.624], ["O", "4e", 0.3815, 0.022, 0.9486], ["O", "4e", 0.462, 0.532, 0.2812], ["Te", "4e", 0.4516, 0.7214, 0.5917]], "relaxed_in": "r²SCAN+U+rVV10 (U = 1 eV on V)", "starting_structure": "a measured one from the Crystallography Open Database"}, "values": {"mean_charges_e": {"N": -1.17, "H": 0.24, "V": 2.27, "C": 0.15, "O": -1.11, "Te": 2.42}, "charges_of_unlike_sites_e": {"H1": 0.07, "H2": 0.08, "H3": 0.01, "H4": 0.05, "H5": 0.5, "H6": 0.51, "H7": 0.5, "C1": 0.02, "C2": 0.28, "O1": -0.94, "O2": -0.97, "O3": -1.2, "O4": -1.2, "O5": -1.23}, "mean_basin_volumes_Å3": {"N": 13.0, "H": 4.4, "V": 7.2, "C": 8.2, "O": 15.6, "Te": 17.6}}, "ground_state": {"method": "r²SCAN+U+rVV10", "program": "our DFT code", "energy_above_hull_meV_per_atom": 175, "magnetic_order": "none"}, "notes_on_the_results": {"notes": ["The remaining notes are on the crystal's structure and ground state.", "Another structure of this formula, a measured one (COD 4315628) in space group P-1, lies 5 meV per atom below the crystal."]}, "run_times": {"this_property": ["Our DFT code, r²SCAN+U+rVV10 single point with Bader charges (68 atoms, 60 k-points): 59 s on 16 vCPUs (AMD EPYC)."]}}